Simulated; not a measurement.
{"formula": "GaSb", "space_group": "F-43m", "property": "point defect", "of": {"defect": "Sn on Sb's site"}, "method": {"name": "HSE06 supercell at one k-point, with the atoms relaxed from where r²SCAN+rVV10 left them after a search in PBEsol, and corrected for its size, with r²SCAN+rVV10's changes of energy in a larger supercell of 128 atoms", "program": "VASP 6.6.1, with our DFT code for the band gap and the permittivities, our DFT code for the step to the valence-band top, and pydefect 0.10.1 for the correction", "known_error": "Only two deep acceptors' levels were checked, which were 0.06 and 0.13 eV deeper than measured; those tests had no larger supercell and no relaxation in the hybrid. Any check of this hybrid's levels against measurement, here or in the notes, used r²SCAN's step from the supercell's highest filled level to the valence-band top. None was repeated with the hybrid's own step, which is used here. That step is calculated in our DFT code, and is taken to be the same in VASP."}, "notes": ["Only the nearest neighbours are listed, so longer bonds may be left out.", "The remaining notes are on the crystal's structure and ground state.", "Without spin–orbit coupling, a narrow gap in r²SCAN+rVV10 of a compound of Sb, Te, Hg or Tl can be too wide as well as too narrow.", "With spin–orbit coupling a gap in r²SCAN+rVV10 is usually too narrow, so it needn't be nearer the real one than the gap without."], "caution": "Some of these results are doubtful; see the notes after them.", "structure": {"cell": {"a": 6.104}, "sites": [["Ga", "4a", 0, 0, 0], ["Sb", "4c", 0.25, 0.25, 0.25]], "relaxed_in": "r²SCAN+rVV10", "starting_structure": "a calculated one from the Materials Project"}, "values": {"host_band_gap_eV": 0.87, "stable_charges": [0, -1], "transition_levels": [{"charges": "0/-1", "above_valence_band_eV": null, "below_conduction_band_eV": null}]}, "ground_state": {"method": "r²SCAN+rVV10", "program": "our DFT code", "energy_above_hull_meV_per_atom": 0, "magnetic_order": "none"}, "notes_on_the_results": {"notes": ["Charges from +1 to −1 were calculated, in a supercell of 54 atoms whose images lie 12.9 Å apart. There, at one mean-value k-point, away from Γ, VASP relaxed six defect structures with PBEsol, and then, with r²SCAN+rVV10, the best at each charge that the defect held. A relaxation stops, often at its first step in the second functional, once it is predicted to gain under 4 meV more in the first or 8 meV in the second, and that gain is counted. One that runs out of steps may have up to 50 meV left. The size correction (after Kumagai and Oba) uses a static permittivity of 16.2. Across a direct gap of only 0.52 eV that permittivity may be too large, and so the correction too small.", "VASP then relaxed the perfect cell and two of the defect's structures in HSE06, on the same lattice but without dispersion forces. The perfect cell's atoms hardly moved. The valence-band top is the perfect cell's highest level, moved by HSE06's own step from its k-point to the true top, and the gap of 0.9 eV is HSE06's by our DFT code. These values leave out spin–orbit coupling, which narrows the ground state's gap by 0.22 eV. The step from the perfect cell's highest filled level to the valence-band top is 0.20 eV, by two HSE06 runs in our DFT code on r²SCAN+rVV10's structures: the perfect supercell at its one k-point, and the crystal's own cell on a k-mesh. Having only one k-point shifts that level, usually downwards through the exact exchange, and counting the step from it cancels that error.", "A carrier is widely spread in the hybrid. In so small a cell its exchange with itself and the size correction then make its level too deep, so that isn't settled. In our tests such acceptors came out 0.15 to 0.35 eV deeper than measured.", "With r²SCAN+rVV10, VASP also relaxed the states that are stable or nearly so in a larger supercell, of 128 atoms whose images lie 17.3 Å apart, and corrected them likewise. That changed their energies by 0.00 eV at −1. HSE06 wasn't run in that cell, and its energies at those charges are given the same changes.", "As the Fermi level rises through the gap, the defect's charge goes from 0 to −1. (0/−1) isn't settled, and came out 0.13 eV above the valence-band top and 0.74 eV below the conduction-band bottom. No positive state was found to be stable in the gap.", "Counting from the valence-band top, the study from r²SCAN+rVV10's energies, in the same gap, has (0/−1) shallow, about 0.016 eV from the valence-band top by a hydrogen-like model.", "At a charge of −1, it has 4 Ga at 2.59 Å, where Sb had 4 Ga at 2.64 Å. At a charge of 0, with one unpaired electron, it has 4 Ga at 2.59 to 2.63 Å, where Sb had 4 Ga at 2.64 Å.", "The defect's own relaxation in HSE06 gained 0.01 eV at 0 and 0.00 eV at −1. At a charge of 0 a carrier has a wide orbital, which in so small a cell gains up to 0.09 eV too much by exchange with itself, so it may be bound that much less."]}, "run_times": {"this_property": ["Our DFT code, r²SCAN single point, 2 runs (2 atoms): 3 s (6×6×6 k-mesh) and 4 s (9×9×9 k-mesh) on 4 vCPUs (AMD EPYC).", "Our DFT code, r²SCAN single point with band energies, 3 runs (2 atoms, 7×7×7 k-mesh): from 3 s (bands at 9 k-points) to 5 s (bands at 83 k-points) on 4 vCPUs (AMD EPYC), summing to 12 s.", "Our DFT code, HSE06 single point with band energies (2 atoms, 7×7×7 k-mesh, bands at 3 k-points): 19 s on 16 vCPUs (AMD EPYC).", "Our DFT code, r²SCAN DFPT Γ-point phonons, permittivity and Born charges with their ground state (2 atoms, 9×9×9 k-mesh, 9×9×9 k-mesh for the density and further k-points of its own for the field's response): 13 s on 4 vCPUs (AMD EPYC).", "pydefect, finite-size charge corrections, 7 runs: 2 to 3 s each on 4 vCPUs, summing to 15 s.", "Our DFT code, HSE06 single point of the perfect supercell for the step to the valence-band top (54 atoms, 1 k-point): 91 s on 16 vCPUs (Intel Xeon).", "Our DFT code, HSE06 single point with band edges for the step to the valence-band top (2 atoms, 392 k-points): 33 s on 16 vCPUs (Intel Xeon).", "Its runs, timed or not, include those on the perfect crystal, and the semilocal search for the defect's structures."]}}